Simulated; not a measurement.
{"formula": "Ti3InGa2", "space_group": "P4/mmm", "property": "optical response and colour of a metal", "method": {"name": "r²SCAN", "program": "dft", "known_error": "In our tests on 21 metals, its reflectance near 633 nm missed the measured one by 4 percentage points in the median, but by 19 to 28 in copper, TiN and AuAl₂, and in an earlier test by 38 in VN."}, "notes": ["The spectrum is that of independent particles, without local fields or spin–orbit coupling. The free electrons' damping isn't calculated, but taken as 0.1 eV. The transitions between bands are smeared by 0.1 eV, and their lifetimes, which would smooth peaks and dips, are left out.", "A reflectance is a flat surface's at normal incidence, and the colour is that of its mirror reflection in daylight. They and ε are means over polarisations. The film is free-standing and has that mean ε, and the sunlight is AM1.5G. The sphere is far smaller than the wavelength, and a value for a range is a mean over photon energy.", "The lowest plasmon is taken as the first energy at which ε₁ rises through zero with an ε₂ under 2, or under 5 if that zero is sharp. The strongest peak of energy loss can lie far higher. Over 8 eV ε₁ often grazes zero, so the plasmon can be many eV wide, and another zero could have counted. Its energy hasn't been tested against measurement."], "values": {"unscreened_plasma_energy_of_free_electrons_eV": 4.24, "least_unscreened_plasma_energy_over_polarisations_eV": 2.41, "polarisation_of_plasmon_and_onset": "across c", "lowest_plasmon_eV": 14.86, "interband_onset_eV": null, "reflectance_percent": {"450 nm": 46, "550 nm": 48, "633 nm": 49, "650 nm": 49}, "permittivity_at_633_nm": {"ε1": 3.0, "ε2": 17}, "interband_ε2": {"0.5 eV": 34, "0.75 eV": 28, "1 eV": 25, "1.25 eV": 26, "1.5 eV": 20, "2 eV": 17, "3 eV": 13, "5 eV": 15}, "colour_CIELAB": {"L*": 75, "a*": 0, "b*": 2, "C*": 2}, "sunlight_absorbed_by_an_opaque_piece_percent": 47, "daylight_through_a_10_nm_film_percent": 27, "width_of_hyperbolic_range_eV": 0.0, "absorption_of_a_small_sphere_in_water_um2_per_um3": {"400 to 700 nm": 15, "700 to 1350 nm": 6.0}, "mean_interband_ε2_from_800_to_2500_nm": 26}, "structure": {"cell": {"a": 2.878, "c": 12.035}, "sites": [["Ti", "1a", 0, 0, 0], ["Ti", "2g", 0, 0, 0.3129], ["In", "1d", 0.5, 0.5, 0.5], ["Ga", "2h", 0.5, 0.5, 0.1582]], "relaxed_in": "r²SCAN", "starting_structure": "a calculated one from the Alexandria database"}, "ground_state": {"method": "r²SCAN", "program": "dft", "energy_above_hull_meV_per_atom": 23, "magnetic_order": "none"}, "notes_on_the_results": {"notes": ["The free electrons' plasma energy is 4.24 eV (4.9 across c and 2.4 along c). The plasmon is given for light polarised across c, where the crystal conducts best. That polarisation's ε₁ first rises through zero at 1.32 eV, but with an ε₂ of 21 that is too damped to count as a plasmon. The lowest zero that is sharp, or has little loss, is the plasmon at 14.86 eV.", "Up to 8 eV, the mean ε₂ of the transitions between bands has a local peak of 15 at 5.5 eV. For light polarised across c, the ε₂ of the transitions between bands is already over 1 at 0.3 eV, the lowest energy that is looked at, so no onset is given. A clear window, in which it stays under 1 just above the plasmon, is looked for only where the plasmon lies under 5 eV.", "At 633 nm, depending on the polarisation, it reflects 47% across c and 51% along c, a contrast of 4 points.", "Between 0.5 and 5 eV, a small sphere of it in water absorbs with its most prominent peak at 4.40 eV, where its cross-section for each volume is 36 μm² per μm³ and ε is 0.93 + 11i for the polarisation that absorbs most. The sphere's plasmon needs ε₁ near −3.5 and a small ε₂.", "From 0.3 eV, the lowest energy that is looked at, to 1.32 eV, ε₁ is negative for one polarisation and positive for another, and that is the widest of several such stretches. But to count as hyperbolic it has to be larger in size than ε₂ in both, and no such range is 0.05 eV wide. Within that stretch it comes nearest at 0.89 eV, where ε is −10 + 28i across c and 12 + 32i along c."]}, "run_times": {"this_property": ["r²SCAN single point with independent-particle optics (6 atoms, 576 k-points, 288-point k-mesh for the optics, 85 bands, k·p interpolation between the k-points): 57 s on 4 vCPUs (AMD EPYC)."]}}